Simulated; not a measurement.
{"fragment": "Nb(CO)3", "formula": "NbC3O3", "face": "NbSi₂(10-12)", "about": "Part of a network of reactions for the thermal atomic layer deposition of NbSi2 on itself. The slab was cut from the crystal at rev-vdW-DF2's lattice (a = 4.810, c = 6.607 Å), and is 7.6 Å thick, with its lowest 52% of atoms held and Si outermost. In rev-vdW-DF2 it had the lowest surface energy, by only 1 to 3%, of 24 endings of 6 low-index faces that aren't polar, each in its smallest cell, at chemical potentials midway between those of the film's equilibria with its two neighbouring solids. In rev-vdW-DF2's tests of this slab with Cl, CO and an adatom, a finer k-mesh than the energies' moved an energy of adsorption by up to 0.006 eV (0.5%), a wider cell (where the site was the same) by 0.01 eV (1.0%), and more held layers by 0.03 eV (2.5%), where the percentages are of those energies' mean size.", "method": "Plane-wave PAW DFT. rev-vdW-DF2 made the structures and vibrations, from starts that learned potentials proposed, and r²SCAN+rVV10, optB88-vdW and RPBE are single points on those structures. optB88-vdW is close kin to rev-vdW-DF2, so their agreement shows little, and RPBE has no dispersion, so it binds large fragments too weakly. A star marks what is adsorbed. Each fragment is alone in its cell on a clean face, where a film that grows is crowded and rough. Energies are electronic, with no zero-point energy unless they say so. The slab is Nb27Si60, with its lowest 45 atoms held, in a cell of 1.53 nm² by 25 Å, with a dipole correction. Its k-mesh is 2×2 shifted for structures and 3×3 shifted for energies, which are extrapolated from a Gaussian smearing of 0.2 eV. Each energy had a search for lower electronic states. rev-vdW-DF2's also tested for a magnet, and the other methods have spin only where it found one. Free molecules and solids were relaxed in rev-vdW-DF2 too, in cells and meshes of their own, and each method has one cutoff for them and the slab. Atoms count as bonded within 1.22 times the sum of their covalent radii plus 0.1 Å, and hollows of different stacking aren't told apart. Wavenumbers are with the slab held still, so by the reduced mass the stretch of a bond to one of its atoms is too low, by up to about half where that atom is much the lighter.", "search": "The learned potential PET-MAD relaxed 112 starts, which were made by docking it at random sites. It then tried 96 changes to the lowest. Another learned potential relaxed 144 more starts. DFT relaxed 5 of the proposed structures.", "known_errors": ["Against 9 binding energies of H, O and small molecules on Ru, Rh and Ir, derived from measurements, the mean absolute error was 0.33 eV (29% of the mean size) in rev-vdW-DF2, 0.49 (43%) in r²SCAN+rVV10, 0.33 (29%) in optB88-vdW and 0.29 (25%) in RPBE. In rev-vdW-DF2, all of them were too strong. RPBE's error is mostly that of NH₃ and two alkanes, which it binds too weakly or not at all. In rev-vdW-DF2, 7 differences between them of over 0.2 eV (0.61 on average) were 25% off, and 100% had the right sign. So rev-vdW-DF2 missed our pass mark (0.2 eV and 25%, with differences under 50% off and 85% right in sign). Trends between faces are barely tested. No measured case had a halogen, a precursor or a large ligand, or was on Mo or a compound.", "In all 26 whole reactions that were checked against tabulated enthalpies (of metal halides, carbonyls and RuO₄), all four methods put the way from the gaseous precursor to the film too far uphill, by a mean 1.6 to 1.9 eV a molecule (47% to 57% of the mean size). Their spread doesn't show this error, and how it's shared among the steps is unknown.", "A random 75 early fragments were searched again, about three times as hard and from another seed. In rev-vdW-DF2 that found a state over 0.1 eV lower (3% of a mean formation energy) in 6 of them, by at most 0.8 eV. The larger ones among them had had about 50 to 65 starts on PET-MAD, where later ones have 112."], "first_starts_that_became_something_else_on_PET-MAD": {"NbOC(CO)2*": 3, "NbC(CO)2* + O*": 1}, "formation_energy_eV": {"reaction": "Nb(solid) + 3 CH4(g) + 3 H2O(g) → Nb(CO)3* + 9 H2(g)", "rev-vdW-DF2": 3.96, "r²SCAN+rVV10": 4.68, "optB88-vdW": 3.7, "RPBE": 4.75, "range": "1.05 eV, 25% of their mean size (0.98 eV without RPBE)", "signs": "agree"}, "in_rev-vdW-DF2": {"bonded": "Nb to 2 Nb and 5 Si", "bonds_to_the_slab_Å": {"Nb1–Si(s)": [2.63, 2.66, 2.77, 2.78, 3.0], "Nb1–Nb(s)": [3.17, 3.38]}, "own_bonds_Å": {"Nb1–C2": 2.11, "C2–O3": 1.16, "Nb1–C4": 2.12, "C4–O5": 1.15, "Nb1–C6": 2.11, "C6–O7": 1.16}, "bader_charge_e": 0.22, "bader_charges_e": {"Nb1": 1.23, "C2": 0.76, "O3": -1.11, "C4": 0.79, "O5": -1.1, "C6": 0.75, "O7": -1.1}, "work_function_eV": {"clean": 4.98, "with_it": 5.14}, "d_band_centre_of_the_bonded_atoms_when_clean_eV": 0.64, "largest_move_of_a_slab_atom_Å": 0.33, "wavenumbers_cm-1": "35 43 46 67 72 80 91 143 159 343 361 370 403 411 421 432 451 471 1933 1947 1980", "poses_and_their_eV_above_it_on_the_structures_mesh": [["Nb to 2 Nb and 5 Si", 0.0], ["Nb to 2 Nb and 4 Si; C to 1 Nb; O to 1 Nb", 0.15], ["Nb to 3 Nb and 3 Si; C to 1 Nb (×2)", 0.19]], "structure_Å": "Nb1 0.00 0.00 1.04; C2 1.30 -1.22 2.16; O3 2.02 -1.87 2.79; C4 -1.47 -0.59 2.45; O5 -2.24 -0.88 3.26; C6 0.55 1.57 2.33; O7 0.83 2.39 3.10; Si(s) -0.31 0.02 -1.58; Nb(s) 0.46 2.59 -0.73; Nb(s) -2.74 -0.94 -0.72; Si(s) 1.58 -1.54 -0.66; Si(s) 2.37 0.95 -0.04; Si(s) -0.93 -2.64 -0.02; Si(s) -1.97 1.51 0.07"}, "run_times": ["a search for a fragment's poses with the learned potential PET-MAD (94 atoms): 960 s on 16 vCPUs (AMD EPYC).", "relaxations with a learned potential, and not DFT (94 atoms): 35 s on one shared H100.", "rev-vdW-DF2 relaxation of a slab, 6 runs (87 to 94 atoms): 33 to 350 s each on 16 vCPUs (AMD EPYC, Intel Xeon).", "rev-vdW-DF2 single point on a slab, with a search for lower electronic states, 3 runs (87 to 94 atoms): 16 to 675 s each on 16 vCPUs (AMD EPYC, Intel Xeon).", "r²SCAN+rVV10 single point on a slab, with a search for lower electronic states, 2 runs (87 to 94 atoms): 89 to 545 s each on 16 vCPUs (AMD EPYC, Intel Xeon).", "optB88-vdW single point on a slab, with a search for lower electronic states, 2 runs (87 to 94 atoms): 48 to 126 s each on 16 vCPUs (AMD EPYC, Intel Xeon).", "RPBE single point on a slab, with a search for lower electronic states, 2 runs (87 to 94 atoms): 24 to 33 s each on 16 vCPUs (AMD EPYC).", "rev-vdW-DF2 force constants of an adsorbate by finite differences in the DFT code, 2 runs (94 atoms): 357 to 1,173 s each on 16 vCPUs (AMD EPYC, Intel Xeon)."]}